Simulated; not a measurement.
{"formula": "AgZrCl6", "space_group": "C2/m", "property": "effective masses", "method": {"name": "r²SCAN+rVV10 without spin–orbit coupling or phonons, as the bare bands' conductivity masses, averaged over each edge's carriers at 300 K", "program": "The DFT code and BoltzTraP2 26.3.1"}, "notes": ["A carrier's mass is the harmonic mean over directions.", "The distance to the next band is the least at one k-point, among the states within 0.1 eV of the edge.", "The moments are held in their order, which a real crystal may have lost at 300 K. Another order, even of nearly the same energy, can halve or double a heavy mass.", "Values are capped at 50 mₑ. A heavier mass is only rough, and the interpolation's noise can make it far too light.", "The remaining notes are on the crystal's structure and ground state.", "Without a U, the gap in r²SCAN+rVV10 of a compound with moments on an open d shell can be several times too narrow.", "r²SCAN+rVV10 can choose the wrong magnetic order, or give one to a crystal that really has none."], "caution": "Some of these results are doubtful; see the notes after them.", "values": {"electron_mass_mₑ": 6.8, "electron_masses_by_direction_mₑ": {"along [101]": 3.9, "along b": 5.6, "along [10−1]": "over 50"}, "electron_mass_within_layers_mₑ": 7.7, "electron_density_of_states_mass_mₑ": 11, "effective_density_of_conduction_states_at_300_K_per_cm3": 9e+20, "distance_to_the_next_conduction_band_of_its_spin_eV": 2.35, "hole_mass_mₑ": 4.1, "hole_masses_by_direction_mₑ": {"along b": 2.5, "along [101]": 3.2, "along [10−1]": 30}, "hole_mass_within_layers_mₑ": 5.8, "hole_density_of_states_mass_mₑ": 5.9, "effective_density_of_valence_states_at_300_K_per_cm3": 3.6e+20, "distance_to_the_next_valence_band_of_its_spin_eV": 0.14}, "structure": {"cell": {"a": 6.404, "b": 10.702, "c": 6.422, "beta": 112.33}, "sites": [["Ag", "2a", 0, 0, 0], ["Zr", "2d", 0, 0.5, 0.5], ["Cl", "4i", 0.2737, 0, 0.7264], ["Cl", "8j", 0.2468, 0.1632, 0.2477]], "relaxed_in": "r²SCAN+rVV10", "starting_structure": "a calculated one from the Alexandria database"}, "ground_state": {"method": "r²SCAN+rVV10", "program": "dft", "energy_above_hull_meV_per_atom": 28, "magnetic_order": "antiferromagnetic"}, "notes_on_the_results": {"notes": ["Electrons: 3.90 mₑ along [101], 5.62 along b and 260 along [10−1], with a harmonic mean of 6.85. Within the layers the mass runs from 3.90 mₑ along [101] to 260 along [10−1], with a harmonic mean of 7.69, or 7.24 with the heavier counted as 50. Their density-of-states mass, with all bands and valleys, is 10.9 mₑ. At the edge's own wavevector, the next band of its spin lies 2.67 eV higher. Among the states within 0.1 eV of the edge, that vertical distance falls to about 2.35 eV.", "The gap of these bands, 0.62 eV, is well under HSE06's, 1.59, so their edges may be other states than the real ones, or have other shapes.", "The magnetic cell is twice as large as the crystal's primitive cell. That folds the bands, so the next band can be the same one, brought from another wavevector."], "on_the_method": {"known_error": "We have no test on magnets or on bands as narrow as its electrons' and holes', whose masses depend strongly on the functional, and whose real carriers often hop as small polarons."}}, "run_times": {"this_property": ["r²SCAN+rVV10 single point with band energies, 6 runs (16 atoms, 108 k-points, spin-polarised): from 17 s (bands at 1 k-point) to 73 s (bands at 281 k-points) on 16 vCPUs (Intel Xeon), summing to 4.6 min.", "BoltzTraP2, band interpolation and Boltzmann transport (16 atoms, 10 bands, 421 irreducible k-points): 8 s on 4 vCPUs (AMD EPYC).", "Together these used 74 vCPU-minutes."]}}